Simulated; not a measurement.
{"formula": "WCoIr2", "space_group": "Amm2", "property": "electric field gradients and quadrupole couplings", "method": {"name": "r²SCAN", "program": "dft", "known_error": "These runs use the DFT code's usual PAW data, as the ground state did."}, "notes": ["The gradients are for atoms at rest. Vzz is the tensor's principal value of largest size. A coupling is the size of eQVzz/h, for the isotope's tabulated quadrupole moment Q (Stone, IAEA, INDC(NDS)-0833, 2021). A site's number counts its element's sites in the structure's order.", "Spin–orbit coupling is left out, which can move the gradients at and beside W and Ir. In our tests it moved some heavy elements' by next to nothing, and Bi's in Bi₂Se₃ by over half.", "We haven't compared a gradient at W1 and W2 with measurement, so the known error doesn't cover it.", "The gradients are those of the magnetic state, whose order, uneven filling of the orbitals or slight distortion can give a site a gradient or an asymmetry that the structure's symmetry forbids. Where it makes a site's atoms differ, the largest is given. An NQR line leaves out the hyperfine field of that order, which would split it.", "The remaining notes are on the crystal's structure and ground state.", "r²SCAN puts the magnetic metals Cr, Fe and Co too low in energy beside many of their compounds, so one that has been made can seem unstable, most of all where that element is among its competing phases.", "r²SCAN can give a metal moments that are too large, or that the real one lacks, and can choose the wrong order."], "caution": "Some of these results are doubtful; see the notes after them.", "structure": {"cell": {"a": 4.315, "b": 5.438, "c": 9.352}, "sites": [["W", "2a", 0, 0, 0], ["W", "2b", 0.5, 0, 0.3301], ["Co", "4d", 0, 0.2468, 0.2488], ["Ir", "2a", 0, 0, 0.4978], ["Ir", "2b", 0.5, 0, 0.8337], ["Ir", "4e", 0.5, 0.2498, 0.5896]], "relaxed_in": "r²SCAN", "starting_structure": "a calculated one from the Open Quantum Materials Database"}, "values": {"sites": {"W1": {"Vzz_1e21_V_per_m2": -15.1, "asymmetry": 0.56}, "W2": {"Vzz_1e21_V_per_m2": -2.49, "asymmetry": 0.87}, "Co": {"Vzz_1e21_V_per_m2": -2.26, "asymmetry": 0.49, "isotope": "59Co", "quadrupole_coupling_size_MHz": 22.9, "highest_NQR_line_MHz": 4.79}, "Ir1": {"Vzz_1e21_V_per_m2": -10.0, "asymmetry": 0.06, "Vzz_axis": "along a", "isotope": "191Ir", "quadrupole_coupling_size_MHz": 198, "highest_NQR_line_MHz": 98.8}, "Ir2": {"Vzz_1e21_V_per_m2": -3.25, "asymmetry": 0.73, "Vzz_axis": "along b (towards a neighbouring W)", "isotope": "191Ir", "quadrupole_coupling_size_MHz": 64.1, "highest_NQR_line_MHz": 34.8}, "Ir3": {"Vzz_1e21_V_per_m2": -5.15, "asymmetry": 0.68, "Vzz_axis": "along a", "isotope": "191Ir", "quadrupole_coupling_size_MHz": 102, "highest_NQR_line_MHz": 54.5}}}, "ground_state": {"method": "r²SCAN", "program": "dft", "energy_above_hull_meV_per_atom": 36, "magnetic_order": "antiferromagnetic"}, "notes_on_the_results": {"notes": ["At Ir2, a coarser mesh of k-points changes the gradient by 5%.", "By Löwdin's projections in the DFT code, Ir1's d orbitals hold 7.92 electrons, and dxy + dx²−y² − (dxz + dyz)/2 − dz² is +0.08, with z along the axis of Vzz; Ir2's d orbitals hold 7.93 electrons, and dxy + dx²−y² − (dxz + dyz)/2 − dz² is −0.02, with z along the axis of Vzz; Ir3's d orbitals hold 7.88 electrons, and dxy + dx²−y² − (dxz + dyz)/2 − dz² is −0.04, with z along the axis of Vzz. These counts move charge from anions to cations, so they compare only between sites with like neighbours, and to about 0.03 electron. A positive imbalance makes Vzz more positive, but uneven p orbitals, which aren't counted, often outweigh it.", "The gradient at Ir1, Ir2 and Ir3 is less sure than the known error says.", "At W1, W2 and Co, a coarser mesh of k-points may change the gradient by up to a quarter, or by 0.04 × 10²¹ V/m² where it is small.", "Where the asymmetry is near 1, Vzz's sign and axis say little."]}, "run_times": {"this_property": ["r²SCAN single point with electric field gradients (16 atoms, 880 k-points, spin-polarised): 2.5 min on 16 vCPUs (Intel Xeon).", "r²SCAN single point with electric field gradients on a coarser k-mesh as a check (16 atoms, 392 k-points, spin-polarised): 74 s on 16 vCPUs (Intel Xeon).", "r²SCAN single point (16 atoms, 432 k-points, spin-polarised): 62 s on 16 vCPUs (AMD EPYC).", "Together these used 76 vCPU-minutes."]}}